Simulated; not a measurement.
{"formula": "RbBeCmF6", "space_group": "P2_1/m", "property": "band gap", "method": {"name": "HSE06, without phonons or spin–orbit coupling, but for the values that name the coupling", "program": "dft", "known_error": "We have no test on such magnets, and in our tests on four magnetic dioxides of actinides HSE06 missed the measured gap by 0.3 eV on average."}, "notes": ["That is with the moments along c, and is only an estimate, since a magnet's band edges may be other states in the two methods.", "Coordinates of k are in the reciprocal axes of the conventional cell.", "The remaining notes are on the crystal's structure and ground state.", "Nearly all the compounds of Cm from which the hull is built are copies of like elements' compounds, so a missing competing phase is likelier than usual.", "r²SCAN can choose the wrong magnetic order, or give one to a crystal that really has none."], "structure": {"cell": {"a": 6.478, "b": 6.042, "c": 7.32, "beta": 113.1}, "sites": [["Rb", "2e", 0.0813, 0.25, 0.2196], ["Be", "2e", 0.7658, 0.25, 0.5322], ["Cm", "2e", 0.3876, 0.25, 0.8179], ["F", "2e", 0.5586, 0.25, 0.585], ["F", "2e", 0.983, 0.25, 0.7259], ["F", "4f", 0.2337, 0.5431, 0.5932], ["F", "4f", 0.3144, 0.5025, 0.0312]], "relaxed_in": "r²SCAN", "starting_structure": "a guess, made by putting other elements into another crystal's structure, with its cell estimated from like compounds, by learned potentials and a fit to DFT's volumes"}, "values": {"band_gap_eV": 7.55, "gap_type": "direct", "valence_top_at": "Γ", "conduction_bottom_at": "Γ", "least_direct_gap_eV": 7.55, "band_gap_with_spin_orbit_eV": 6.56}, "ground_state": {"method": "r²SCAN", "program": "dft", "energy_above_hull_meV_per_atom": 0, "band_gap_eV": 4.97, "band_gap_with_spin_orbit_eV": 3.98, "magnetic_order": "antiferromagnetic"}, "notes_on_the_results": {"notes": ["The valence bands are as high at the zone-boundary point k = (0, 0, 0.5), to within 0.01 eV.", "The gap with spin–orbit coupling is HSE06's, less the 0.99 eV that the coupling takes from the gap in r²SCAN on this structure."]}, "run_times": {"this_property": ["HSE06 single point with band energies (18 atoms, 3×3×3 k-mesh, bands at 7 k-points, spin-polarised): 3.7 min on 16 vCPUs (Intel Xeon)."]}}